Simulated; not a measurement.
{"formula": "V3OF11", "space_group": "P-1", "property": "magnetic ground state among collinear orders", "method": {"name": "r²SCAN+U+rVV10 (U = 1 eV on V)", "program": "dft", "known_error": "On oxides and halides with a U in our tests, it told rightly whether a magnet has a net moment or is an antiferromagnet in 158 of 184, missed measured ordered moments by 0.3 μB on average, and gave an order to 10 of 11 that really have none. Its competing phases and elements may have used any of our builds. Put on one zero, their energies agreed within 0.13 meV per atom in nine of ten, but about one magnetic run in fifty ended in another state."}, "notes": ["The moments are spins alone, and a site's is that within a sphere whose radius is about 0.4 of its atom's shortest bond.", "A label such as V1 counts that element's sites, in the structure's order.", "In our tests on five chlorides and bromides, the gap in r²SCAN with a U was up to 1.5 eV too narrow. We have tested no fluoride, whose gap may be several eV too narrow.", "A U can give moments to a compound with one d electron that really has none, as it does the metal SrVO₃, and VO₂, whose ions really pair."], "caution": "Some of these results are doubtful; see the notes after them.", "structure": {"cell": {"a": 4.958, "b": 5.349, "c": 13.878, "alpha": 81.51, "beta": 89.98, "gamma": 89.57}, "sites": [["V", "1a", 0, 0, 0], ["V", "1e", 0.5, 0.5, 0], ["V", "2i", 0.0217, 0.6932, 0.6689], ["V", "2i", 0.464, 0.7766, 0.3378], ["O", "2i", 0.299, 0.5201, 0.3671], ["F", "2i", 0.12, 0.0193, 0.8822], ["F", "2i", 0.1241, 0.3568, 0.2169], ["F", "2i", 0.1157, 0.6887, 0.5491], ["F", "2i", 0.1807, -0.0004, 0.3672], ["F", "2i", 0.1901, 0.6849, 0.0352], ["F", "2i", 0.2157, 0.3697, 0.702], ["F", "2i", 0.3097, 0.186, 0.0334], ["F", "2i", 0.3164, 0.8627, 0.7017], ["F", "2i", 0.378, 0.8632, 0.2165], ["F", "2i", 0.3806, 0.1832, 0.5534], ["F", "2i", 0.378, 0.5235, 0.8823]], "relaxed_in": "r²SCAN+U+rVV10 (U = 1 eV on V)", "starting_structure": "a calculated one from the Materials Project"}, "values": {"magnetic_order": "ferrimagnetic", "kind_of_order_is_decided_in_this_method": false, "net_moment_μB_per_formula_unit": 1.0, "magnetisation_T": 0.064, "site_moments_μB": {"V1": -0.75, "V2": 0.75, "V3": 0.74, "V4": 0.04, "F1": 0.04, "F2": -0.04, "F3": -0.04, "F11": -0.04}, "list_of_orders": [{"order": "spins opposed in all of the V1–V2 pairs at 3.63 Å, all at 3.66 Å, all of the V1–V3 pairs at 5.10 Å and all of the V3–V3 pairs at 5.32 Å", "energy_meV_per_magnetic_atom": -3.0}, {"order": "the ground state's order (spins opposed in all of the V1–V2 pairs at 3.63 Å, all at 3.66 Å, all of the V1–V3 pairs at 5.10 Å and none of the V3–V3 pairs at 5.32 Å)", "energy_meV_per_magnetic_atom": -3.0}, {"order": "spins opposed in all of the V1–V2 pairs at 3.63 Å, all at 3.66 Å, half of the V1–V3 pairs at 5.10 Å and all of the V3–V3 pairs at 5.32 Å", "energy_meV_per_magnetic_atom": -3.0}, {"order": "parallel spins", "energy_meV_per_magnetic_atom": 0}]}, "ground_state": {"method": "r²SCAN+U+rVV10", "program": "dft", "energy_above_hull_meV_per_atom": 13}, "notes_on_the_results": {"notes": ["By their coarse meshes of k-points, the list's energies can be several meV off.", "Another structure of this formula, one from the Materials Project in space group Pc, lies 7 meV per atom below the crystal.", "The magnetic order is undecided, since the lowest states are too close to rank with confidence. One of them has opposed spins and no net moment, and the values are for another. Spins are opposed in all of the V1–V2 pairs at 3.63 Å and in all at 3.66 Å. The pairs that F bridges at over 140° are V–F–V at 3.63 Å (142°) and 3.66 Å (143°), all opposed.", "This is the lowest state found from 21 collinear starts. The list's distances and energies, per magnetic atom, are from rougher runs with fewer k-points, on the structure relaxed from parallel spins. With the two compared states relaxed and with the full k-points, this state lies 3.3 meV per magnetic atom below parallel spins. The list leaves out further states, from −3.0 up. The atoms that count as magnetic here are 2/3 of the V.", "The electrons with a U may settle in several states, and this is the lowest that a search found in this cell."]}}